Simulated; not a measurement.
{"formula": "InAsSe", "space_group": "Pnma", "property": "band gap's change with temperature", "method": {"name": "the non-adiabatic theory of Allen, Heine and Cardona, with r²SCAN's electrons and harmonic phonons from displaced atoms in a supercell", "program": "VASP 6.6.1, with our DFT code for the Born charges, the electronic permittivity and the expansion's effect on the gap; UPET 0.3.1 for the learned potentials; phonopy 4.13.0 to test the phonons; and our own scripts for the force constants, the longest polar waves, Fröhlich's estimate and the expansion", "known_error": "In our tests on tetrahedral group IV, III–V and II–VI semiconductors, 12 slopes near 300 K were typically 12% off measurement, mostly too gentle, and 15 zero-point shifts 40% off (most against the values in Miglio et al., arXiv:2011.12765), mostly too large in size, but other crystals may err far more: in LiH the method missed nearly all of the gap's measured fall from 0 to 300 K."}, "notes": ["The thermal expansion is by the quasi-harmonic approximation to first order, in the learned potential PET-OMAD, on a structure that the potential relaxed and DFT didn't. Its strains are put on the cell that is given, and DFT gives their effect on the gap.", "That expansion may be far off, as the learned potential that gives it has no dispersion, which layers, chains and molecules need.", "The phonons were calculated in one supercell, of 72 atoms and with one wave vector for its electrons, and interpolated to a mesh of 10×18×8, with a correction for longer polar waves.", "Each shift, and each change of the cell, is from the static crystal, whose atoms are at rest. A band edge's shift is positive upward in energy. The edges' wave vectors are the ground state's, and a real or warm crystal may order its valleys otherwise. Excitons, spin–orbit coupling and the phonons' anharmonicity are left out.", "The vibrations are calculated without rVV10, in the cell that was relaxed with it.", "In our tests on layered HfS₂ and MoSe₂, the gap's fall from 0 to 300 K at a fixed lattice was a fifth and a half of the measured one (PMC9502516 and PMC8978178), and the expansion made both misses larger.", "Fröhlich's binding, αħω, is what the field of the polar phonons alone would give a carrier at its band edge, and is only for comparison. Its mass is the square of the mean of √m over directions and over the edge's bands, a polar phonon's energy from the edge.", "A band edge's k is in the reciprocal vectors of the cell that is given."], "caution": "Some of these results are doubtful; see the notes after them.", "values": {"slope_at_300_K_meV_per_K": null, "zero_point_shift_meV": null, "shift_at_300_K_meV": null}, "structure": {"cell": {"a": 7.496, "b": 3.895, "c": 11.003}, "sites": [["In", "4c", 0.1605, 0.25, 0.0845], ["As", "4c", 0.0074, 0.25, 0.4242], ["Se", "4c", 0.0491, 0.25, 0.8461]], "relaxed_in": "r²SCAN+rVV10", "starting_structure": "a calculated one from the Alexandria database"}, "ground_state": {"method": "r²SCAN+rVV10", "program": "our DFT code", "energy_above_hull_meV_per_atom": 41, "band_gap_eV": 0.91, "magnetic_order": "none"}, "notes_on_the_results": {"notes": ["No value is given.", "In r²SCAN a phonon branch is imaginary or nearly so between the wave vectors that were calculated.", "Either the crystal is close to a distortion or the interpolation fails, and harmonic averages can't be trusted.", "The run's numbers follow all the same, and may be far off.", "At a fixed lattice, zero-point motion moves the valence edge (at the zone-boundary point k = (0, 0, 0.5)) by +26 meV and the conduction edge (at a point near k = (0, 0, 0.42)) by −29, and so the gap by −55.", "At 300 K these are +79, −84 and −164 meV.", "For comparison, the long-range field of polar phonons alone would bind a hole by 11 meV (α = 0.48, with ⟨√m⟩² = 0.57 electron masses), and an electron by 7 meV (α = 0.31, with ⟨√m⟩² = 0.23 electron masses).", "That is Fröhlich's αħω, with ε∞ = 9.5, ε₀ = 12.5 and a mean polar phonon of 22 meV.", "The phonons' mean energy is 17 meV.", "The atoms' root mean square displacements along one axis at 0 and 300 K are, in pm: As 4.6 and 12.2; Se 4.6 and 13.0; In 4.4 and 13.4.", "The expansion changes the volume by +0.02% at 0 K and −0.38% at 300 K, by which temperature it has changed a by −0.27%, b by +0.31% and c by −0.42%.", "That would move the gap by −13 meV at 0 K and −30 meV at 300 K, with a slope of −0.081 meV/K.", "At a fixed lattice, the gap changes by −0.471 meV/K near 300 K.", "With that expansion, which is itself unsure, the gap's shifts at 0 and 300 K would be −68 and −193 meV, with a slope of −0.552 meV/K.", "None of these shifts is settled.", "Halving that mesh moves the shifts at 0 and 300 K by 11 and 5 meV, and the slope by 0.03 meV/K.", "The conduction edge's shift was taken 0.05 Å⁻¹ from it, at the nearest point that the sums' meshes hold, which makes it less sure.", "Some phonons come out imaginary or next to zero from the interpolation, and the imaginary ones are left out.", "A second run, in a wider supercell, could outlast the 20 hours that a run is given here.", "In VASP's runs for the vibrations, the gap between the wave vectors of the ground state's edges is 0.92 eV before any shift.", "The modes that slide and bend the layers are therefore rough, and so is the slope, which they feed.", "The remaining notes are on the crystal's structure and ground state.", "At its size, the gap in r²SCAN+rVV10 is typically 20 to 40% too narrow, by our tests, and can be under half the real one."]}, "run_times": {"this_property": ["Our DFT code, r²SCAN single point (12 atoms, 72 k-points): 20 s on 4 vCPUs (AMD EPYC).", "Our DFT code, r²SCAN DFPT permittivity and Born charges with their ground state (12 atoms, 72 k-points, 200-point k-mesh for the density and further k-points of its own for the field's response): 3.8 min on 16 vCPUs (AMD EPYC).", "The learned potential PET-OMAD, relaxation, and quasi-harmonic phonons in supercells (12-atom unit cell): 1.9 min on 4 vCPUs (AMD EPYC).", "Our DFT code, r²SCAN+rVV10 single point, 4 runs (12 atoms, 120 k-points): 23 to 29 s each on 4 vCPUs (AMD EPYC), summing to 1.8 min.", "Our DFT code, r²SCAN+rVV10 single point with band energies, 4 runs (12 atoms, 72 k-points, bands at 41 k-points): 9 to 10 s each on 16 vCPUs (AMD EPYC), summing to 39 s.", "Our DFT code, r²SCAN+rVV10 single point with band energies, 3 runs (12 atoms, 72 k-points): from 10 s to 16 s (both of those: bands at 1 k-point) on 4 vCPUs (AMD EPYC), summing to 39 s."]}}